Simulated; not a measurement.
{"formula": "Ba4Ag3Ge20", "space_group": "Pm-3n", "property": "sound speeds, the Debye temperature, and rough estimates of the thermal conductivity", "method": {"name": "Christoffel's equation for sound, starting from the crystal as relaxed in optB86b-vdW", "program": "VASP 6.6.1", "in_general": "The elastic constants, from strained cells in the ground state's own method, give the speeds and the Debye temperature. Cahill's model gives the conductivity of a glass, and Slack's formula a rough one for the crystal, with no scattering calculated and the anharmonicity guessed from Poisson's ratio. In our test on 51 measured crystals, with r²SCAN's elastic constants, Slack's was typically off by a factor of 2.6, either way. The ground state's own program gives the stresses. Our own scripts fit the elastic constants to them, and apply the published formulas."}, "values": {"longitudinal_sound_speed_of_a_polycrystal_in_km/s": null, "shear_sound_speed_of_a_polycrystal_in_km/s": null, "Debye_mean_of_the_sound_speeds_in_km/s": null, "highest_sound_speed_in_any_direction_in_km/s": null, "lowest_sound_speed_in_any_direction_in_km/s": null, "acoustic_impedance_of_a_polycrystal_in_MRayl": null, "Debye_temperature_from_the_elastic_constants_in_K": null, "least_lattice_thermal_conductivity_at_300_K_by_Cahill's_model_in_W/(m_K)": null, "lattice_thermal_conductivity_at_300_K_by_Slack's_formula_in_W/(m_K)": null}, "structure": {"cell": {"a": 10.883}, "sites": [["Ba", "2a", 0, 0, 0], ["Ba", "6c", 0.25, 0, 0.5], ["Ag", "6d", 0.25, 0.5, 0], ["Ge", "16i", 0.183, 0.183, 0.183], ["Ge", "24k", 0, 0.1153, 0.3082]], "relaxed_in": "optB86b-vdW", "starting_structure": "a calculated one from the Materials Project"}, "notes_on_the_results": {"notes": ["Sound, from the elastic constants by VASP's optB86b-vdW: not settled, since a strained cell's calculation failed."]}, "run_times": {"this_calculation": ["The learned potential PET-OMat, finite-difference Hessian to precondition DFT's relaxation, 2 runs (54 atoms): 19 s each on 4 vCPUs (AMD EPYC).", "VASP, optB86b-vdW relaxation in a fixed cell for the elastic constants (54 atoms, 6×6×6 k-mesh, 5 steps): 10 h on 32 vCPUs (AMD EPYC).", "VASP, optB86b-vdW relaxation in a fixed cell for the elastic constants, unfinished (54 atoms, 6×6×6 k-mesh): 10 h on 32 vCPUs (AMD EPYC).", "Together these used 639 vCPU-hours."]}}